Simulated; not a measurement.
{"conductor": "Ir (fcc)", "space_group": "Fm-3m (225)", "shape": "a free-standing (100) film", "atoms_in_the_bare_cut's_repeat": "Ir9", "nominal_thickness_nm_at_r²SCAN's_lattice": 1.73, "series": ["The (100) films of Ir (fcc)", "Conductors' bare films of about 1.8 nm in thickness"], "about": "The ballistic conductance counts the channels that are open along the current, with the atoms at rest. It's the most that this perfect periodic structure could pass, with ideal contacts, and isn't a resistivity: a real line conducts far less once it's longer than a mean free path, and roughness can scatter its surface's states most.", "method": "Plane-wave PAW DFT in VASP, in r²SCAN, PBEsol, RPBE and PBEsol+SOC, at 450 eV, with the datasets Ir, about 15 Å of vacuum and no dipole correction. The structure is r²SCAN's, and in PBEsol and RPBE it's scaled evenly to that method's own bulk volume, without being relaxed again. PBEsol+SOC adds spin–orbit coupling to PBEsol's converged potential, without further self-consistency. The self-consistent run, which gives the work function, has a Gaussian smearing of 0.06 eV, and k-points that span 60 Å or more. In its fixed potential we took the bands and their slopes at 1345 k-points in r²SCAN, on a mesh that is 3 times as fine near the Fermi level. Our own script then continued each level linearly across its cell of that mesh, found the chemical potential at 300 K, and averaged the number of open channels over the electrons' energies. The bulk's values are calculated likewise, along the same direction. The nominal thickness is that of a layer that holds the conductor's atoms at the bulk's mean volume for an atom. The excess energy is at 0 K, over as much of the bulk crystal as its atoms make. 1 fΩ m² is 10⁻¹⁵ Ω m², and one quantum is 77.5 µS.", "structure_found_by": "It's a flat cut through the crystal. It keeps r²SCAN's bulk lattice along its plane, in the shortest repeat. PBEsol relaxed all its atoms, both as cut and from a shaken start with no symmetry. The shaken one ended no lower, to within 5 meV, so r²SCAN then relaxed the other. Longer repeats and other packings weren't searched, so it needn't be the lowest form, and a real film might reconstruct or break up. r²SCAN's relaxation has 0.1 eV of smearing, and k-points that span 40 Å or more. With those it also tried a start with parallel moments and one with mixed signs. No moment of 0.1 μB stayed that lowers the cell by 3 meV, so the final runs start with no spin.", "tests": "Our sums gave free electrons' exact conductance within 1% in one, two and three dimensions, but they can miscount at a node or a small gap, usually upwards, unless the mesh there is very fine. Several metals' bulk conductances are within about 1% of those that a second code, our DFT code, gave by another method, and CoSi's and CuAl2's within 3%. A finer mesh moved most tested bulks' by at most about 1%. In seven films, of Cu, Ru, Mo, NiAl, MoP, CoSi and NbAs, a cutoff of 600 eV, 5 Å more vacuum, denser k-points or a finer mesh for the bands moved r²SCAN's conductance by at most 1.1%, its excess energy by 0.4% and its work function by 0.03 eV (0.7%). ", "lab_check": "The conductance hasn't been checked against measurements. The work functions missed our check, on 24 clean faces of ten elements, in films of 1.5 nm or more, against Derry, Kern and Worth's recommended values (as arXiv:1902.07811 quotes them). On average r²SCAN's were 0.28 eV (5.9%) off, PBEsol's 0.20 eV (4.2%) and RPBE's 0.41 eV (8.7%), mostly too low, where our mark was 5%. Their changes between faces were 38 to 43% off, against a mark of 35%, though about 89% had the right sign.", "results": {"r²SCAN": {"ballistic_conductance_along": {"[011]": {"in_quanta_of_2e2_over_h_per_nm_of_width": 34.9, "per_area_of_the_cross_section_per_fOhm_m2": 1.56, "the_bulk's_per_fOhm_m2": 2.01, "over_the_bulk's": 0.778, "quanta_with_the_chemical_potential_shifted_by_eV": {"-0.2": 36.0, "-0.1": 33.9, "+0.1": 37.8, "+0.2": 39.7}, "conductivity_over_the_bulk's_if_all_states_had_one_lifetime": 0.655}, "[001]": {"in_quanta_of_2e2_over_h_per_nm_of_width": 36.4, "per_area_of_the_cross_section_per_fOhm_m2": 1.63, "the_bulk's_per_fOhm_m2": 2.02, "over_the_bulk's": 0.804, "quanta_with_the_chemical_potential_shifted_by_eV": {"-0.2": 37.4, "-0.1": 35.4, "+0.1": 39.3, "+0.2": 41.4}, "conductivity_over_the_bulk's_if_all_states_had_one_lifetime": 0.655}}, "density_of_states_at_the_chemical_potential_per_eV_and_atom_of_the_conductor": 0.861, "the_bulk's_density_of_states": 0.876, "work_function_eV": 5.65, "excess_energy_eV_per_atom": 0.319, "excess_energy_per_nominal_surface_J_m2": 3.1}, "PBEsol": {"lengths_scaled_by": 0.9951, "ballistic_conductance_along": {"[011]": {"in_quanta_of_2e2_over_h_per_nm_of_width": 35.3, "per_area_of_the_cross_section_per_fOhm_m2": 1.59, "the_bulk's_per_fOhm_m2": 2.04, "over_the_bulk's": 0.777, "quanta_with_the_chemical_potential_shifted_by_eV": {"-0.2": 35.9, "-0.1": 34.2, "+0.1": 38.6, "+0.2": 40.8}, "conductivity_over_the_bulk's_if_all_states_had_one_lifetime": 0.653}, "[001]": {"in_quanta_of_2e2_over_h_per_nm_of_width": 36.8, "per_area_of_the_cross_section_per_fOhm_m2": 1.65, "the_bulk's_per_fOhm_m2": 2.06, "over_the_bulk's": 0.803, "quanta_with_the_chemical_potential_shifted_by_eV": {"-0.2": 37.4, "-0.1": 35.7, "+0.1": 40.1, "+0.2": 42.3}, "conductivity_over_the_bulk's_if_all_states_had_one_lifetime": 0.653}}, "density_of_states_at_the_chemical_potential_per_eV_and_atom_of_the_conductor": 0.887, "the_bulk's_density_of_states": 0.895, "work_function_eV": 5.7, "excess_energy_eV_per_atom": 0.334, "excess_energy_per_nominal_surface_J_m2": 3.28}, "RPBE": {"lengths_scaled_by": 1.0091, "ballistic_conductance_along": {"[011]": {"in_quanta_of_2e2_over_h_per_nm_of_width": 35.0, "per_area_of_the_cross_section_per_fOhm_m2": 1.55, "the_bulk's_per_fOhm_m2": 1.99, "over_the_bulk's": 0.777, "quanta_with_the_chemical_potential_shifted_by_eV": {"-0.2": 36.2, "-0.1": 34.0, "+0.1": 38.3, "+0.2": 40.0}, "conductivity_over_the_bulk's_if_all_states_had_one_lifetime": 0.651}, "[001]": {"in_quanta_of_2e2_over_h_per_nm_of_width": 36.5, "per_area_of_the_cross_section_per_fOhm_m2": 1.62, "the_bulk's_per_fOhm_m2": 2.01, "over_the_bulk's": 0.804, "quanta_with_the_chemical_potential_shifted_by_eV": {"-0.2": 37.6, "-0.1": 35.4, "+0.1": 39.8, "+0.2": 41.7}, "conductivity_over_the_bulk's_if_all_states_had_one_lifetime": 0.651}}, "density_of_states_at_the_chemical_potential_per_eV_and_atom_of_the_conductor": 0.961, "the_bulk's_density_of_states": 0.967, "work_function_eV": 5.41, "excess_energy_eV_per_atom": 0.273, "excess_energy_per_nominal_surface_J_m2": 2.61}, "PBEsol+SOC": {"lengths_scaled_by": 0.9951, "ballistic_conductance_along": {"[011]": {"in_quanta_of_2e2_over_h_per_nm_of_width": 32.1, "per_area_of_the_cross_section_per_fOhm_m2": 1.44, "the_bulk's_per_fOhm_m2": 1.94, "over_the_bulk's": 0.742, "quanta_with_the_chemical_potential_shifted_by_eV": {"-0.2": 31.2, "-0.1": 31.5, "+0.1": 32.3, "+0.2": 32.7}, "conductivity_over_the_bulk's_if_all_states_had_one_lifetime": 0.597}, "[001]": {"in_quanta_of_2e2_over_h_per_nm_of_width": 33.7, "per_area_of_the_cross_section_per_fOhm_m2": 1.51, "the_bulk's_per_fOhm_m2": 1.95, "over_the_bulk's": 0.778, "quanta_with_the_chemical_potential_shifted_by_eV": {"-0.2": 33.2, "-0.1": 33.5, "+0.1": 34.3, "+0.2": 34.6}, "conductivity_over_the_bulk's_if_all_states_had_one_lifetime": 0.597}}, "density_of_states_at_the_chemical_potential_per_eV_and_atom_of_the_conductor": 0.949, "the_bulk's_density_of_states": 0.91}}, "agreement_on_the_conductance_per_area": {"[011]": {"range_across_methods_as_percent_of_their_mean": 10, "it_is": "below the bulk's in every method"}, "[001]": {"range_across_methods_as_percent_of_their_mean": 9, "it_is": "below the bulk's in every method"}}, "inside_the_film": {"about": "In r²SCAN. The shares of the conductance along [011] weigh each state by its projections on the atoms' spheres, which favour d orbitals.", "layers": 9, "spacings_of_the_top_layers_in_the_bulk_and_here_A": [[1.926, 1.819], [1.926, 1.944], [1.926, 1.935]], "percent_of_the_conductance_by_layer_from_the_top": [["Ir", 13.1], ["Ir", 11.2], ["Ir", 10.5], ["Ir", 10.6], ["Ir", 9.4], ["Ir", 10.6], ["Ir", 10.5], ["Ir", 11.2], ["Ir", 13.1]]}, "structure_in_r²SCAN": {"repeat_A": [[2.724, 0.0, 0.0], [0.0, 2.724, 0.0]], "currents'_directions": {"[011]": [1.0, 0.0, 0.0], "[001]": [0.707, 0.707, 0.0]}, "atoms_A": [["Ir", 0.0, 0.0, 7.583], ["Ir", 1.362, 1.362, 9.401], ["Ir", 0.0, 0.0, 11.345], ["Ir", 1.362, 1.362, 13.28], ["Ir", 0.0, 0.0, 15.2], ["Ir", 1.362, 1.362, 17.12], ["Ir", 0.0, 0.0, 19.055], ["Ir", 1.362, 1.362, 20.999], ["Ir", 0.0, 0.0, 22.817]]}, "run_times": ["r²SCAN relaxation of a bulk crystal, in VASP, 2 runs (1 atoms): 13 to 29 s each on 16 vCPUs (AMD EPYC).", "r²SCAN bands of a bulk crystal, in VASP (1 atoms): 200 s on 16 vCPUs (AMD EPYC).", "PBEsol relaxation of a bulk crystal, in VASP, 2 runs (1 atoms): 6 to 26 s each on 16 vCPUs (AMD EPYC).", "PBEsol bands of a bulk crystal, in VASP (1 atoms): 95 s on 16 vCPUs (AMD EPYC).", "RPBE relaxation of a bulk crystal, in VASP, 2 runs (1 atoms): 7 to 15 s each on 16 vCPUs (AMD EPYC).", "RPBE bands of a bulk crystal, in VASP (1 atoms): 379 s on 16 vCPUs (AMD EPYC).", "PBEsol bands with spin–orbit coupling of a bulk crystal, in VASP (1 atoms): 740 s on 16 vCPUs (AMD EPYC).", "PBEsol relaxation of a film, in VASP, 2 runs (9 atoms): 119 to 336 s each on 16 vCPUs (AMD EPYC).", "r²SCAN relaxation of a film, in VASP (9 atoms): 410 s on 16 vCPUs (AMD EPYC).", "r²SCAN single point of a film, in VASP, 2 runs (9 atoms): 447 to 546 s each on 16 vCPUs (AMD EPYC).", "r²SCAN bands of a film, in VASP (9 atoms): 4,180 s on 16 vCPUs (AMD EPYC).", "r²SCAN single point of a bulk crystal, in VASP (1 atoms): 42 s on 16 vCPUs (Intel Xeon).", "PBEsol bands of a film, in VASP (9 atoms): 1,218 s on 16 vCPUs (AMD EPYC).", "PBEsol single point of a bulk crystal, in VASP (1 atoms): 30 s on 16 vCPUs (Intel Xeon).", "RPBE bands of a film, in VASP (9 atoms): 1,645 s on 16 vCPUs (Intel Xeon).", "RPBE single point of a bulk crystal, in VASP (1 atoms): 15 s on 16 vCPUs (AMD EPYC).", "PBEsol bands with spin–orbit coupling of a film, in VASP (9 atoms): 6,765 s on 16 vCPUs (AMD EPYC)."]}